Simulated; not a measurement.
{"formula": "CaMoSbO6", "space_group": "C2/c", "property": "relaxed structure and formation energy", "method": {"name": "r²SCAN+U (U = 2.7 eV on Mo)", "program": "dft", "known_error": "On oxides and halides with a U in our tests, it missed measured formation enthalpies by 0.03 eV per atom and volumes by 1% on average. Its competing phases and elements may have used any of our builds. Put on one zero, their energies agreed within 0.13 meV per atom in nine of ten, but about one magnetic run in fifty ended in another state."}, "notes": ["A learned potential took the relaxation's first steps, and DFT finished it. No distortion of lower symmetry was looked for, except any that an order of spins or orbitals brings, so the crystal may be unstable against one.", "The values with spin–orbit coupling rest on a further run, with no atom moved and the spins started along c. All the others leave it out.", "The hull is built from a list of measured and predicted phases of these elements, in the same method. Most of those were relaxed by a learned potential and then loosely by DFT, which in a few left the potential's cell as it was.", "The energies of the metals with a U, and of O₂, F₂ and Cl₂, each have a shift that is fitted to measured formation enthalpies.", "A label such as O1 counts that element's sites, in the structure's order.", "The formation energy is relative to fcc Ca, Mo's fitted energy, rhombohedral Sb and O₂'s fitted energy.", "Our list of phases has no other structure of this formula, so none was compared.", "Its gap is called direct or indirect in the zone of the magnetic cell, which is twice as large as the crystal's primitive cell and folds its bands.", "The gap in r²SCAN+U may be too narrow, but a U on Mo or W can also open a gap in a crystal that is really a metal.", "r²SCAN+U can choose the wrong magnetic order, or give one to a crystal that really has none.", "A U can give moments to a compound with one d electron that really has none, as it does the metal SrVO₃, and VO₂, whose ions really pair.", "With a U, an order of the d orbitals can distort a crystal far more than it really does."], "caution": "Some of these results are doubtful; see the notes after them.", "values": {"formation_energy_eV_per_atom": -2.212, "energy_above_hull_meV_per_atom": 101, "band_gap_eV": 1.4, "gap_is_direct": false, "least_direct_gap_eV": 1.47, "density_g_per_cm3": 4.9, "volume_Å3_per_atom": 13.32, "magnetic_order": "antiferromagnetic", "kind_of_order_is_decided_in_this_method": true, "net_moment_μB_per_formula_unit": 0.0, "formation_energy_with_spin_orbit_eV_per_atom": -2.208, "band_gap_with_spin_orbit_eV": 1.4, "dimensions_of_bonding": 3, "is_polar": false, "nearest_neighbours_Å": {"Mo–O": 1.92, "Sb–O": 1.95, "Ca–O": 2.37}, "neighbours": {"Ca": "6 O (2 at 2.37, 2 at 2.40 and 2 at 2.47 Å) [CaO₆ octahedron]", "Mo": "6 O (2 at 1.92, 2 at 1.96 and 2 at 2.07 Å) [MoO₆ octahedron, angles 79 to 97°]", "Sb": "6 O (2 at 1.95, 2 at 2.00 and 2 at 2.02 Å) [SbO₆ octahedron, angles 79 to 95°]", "O1": "1 Mo at 1.96 Å, 1 Sb at 2.00 Å (Mo–O–Sb 99°) and 1 Ca at 2.40 Å", "O2": "1 Sb at 1.95 Å, 1 Mo at 2.07 Å (Sb–O–Mo 100°) and 1 Ca at 2.37 Å", "O3": "1 Mo at 1.92 Å, 1 Sb at 2.02 Å (Mo–O–Sb 102°) and 1 Ca at 2.47 Å"}, "shortest_distances_of_other_pairs_Å": {"Mo–Sb": 3.02, "Ca–Sb": 3.85, "Ca–Mo": 3.86}, "lowest_mixture_of_other_formulas": [{"formula": "CaSb2O6", "space_group": "P-31m", "share_of_atoms": 0.5, "formation_energy_eV_per_atom": -2.169, "structure_is_from": "the Materials Project"}, {"formula": "CaMoO4", "space_group": "I4_1/a", "share_of_atoms": 0.333, "formation_energy_eV_per_atom": -2.662, "structure_is_from": "the Materials Project"}, {"formula": "MoO2", "space_group": "P4_2/mnm", "share_of_atoms": 0.167, "formation_energy_eV_per_atom": -2.052, "structure_is_from": "the Materials Project"}], "energy_above_that_mixture_meV_per_atom": 101}, "structure": {"cell": {"a": 5.164, "b": 9.353, "c": 9.93, "beta": 91.25}, "sites": [["Ca", "4a", 0, 0, 0], ["Mo", "4e", 0, 0.3372, 0.25], ["Sb", "4e", 0, 0.6599, 0.25], ["O", "8f", 0.1274, 0.4955, 0.1408], ["O", "8f", 0.1843, 0.1799, 0.141], ["O", "8f", 0.1903, 0.1902, 0.6434]], "relaxed_in": "r²SCAN+U (U = 2.7 eV on Mo)", "before_relaxation": {"source": "a calculated one from the Alexandria database", "space_group": "P-31c", "cell": {"a": 5.35, "c": 10.082}, "sites": [["Ca", "2b", 0, 0, 0], ["Mo", "2c", "1/3", "2/3", 0.25], ["Sb", "2d", "2/3", "1/3", 0.25], ["O", "12i", 0.0004, 0.3738, 0.1412]]}}, "notes_on_the_results": {"notes": ["The crystal's relaxation began in space group P-31c with 18 atoms in the primitive cell, and didn't keep that symmetry.", "Through its 6 O, Ca shares corners with 6 Mo and 6 Sb. Through its 6 O, Mo shares edges with 3 Sb, and corners with 6 Ca. Through its 6 O, Sb shares edges with 3 Mo, and corners with 6 Ca.", "Occupations of the d shells' natural orbitals, out of 1 for each spin, with U = 2.7 eV on Mo: Mo, majority 0.96, 0.41, 0.38, 0.33, 0.31 and minority 0.38, 0.37, 0.29, 0.27, 0.19.", "The electrons with a U may settle in several states, and this is the lowest that a search found in this cell. The orbitals with a U have less symmetry than the starting structure, and the atoms were free to follow."]}, "run_times": {"relaxation_and_ground_state": ["The learned potential PET-MAD, first guess at the structure, which DFT may not use (18 atoms): 13 s on 4 vCPUs (AMD EPYC).", "r²SCAN+U single point, 11 runs: from 8 s (18 atoms, 48 k-points, light settings) to 37 s (36 atoms, 12 k-points, spin-polarised, light settings) on 4 vCPUs (AMD EPYC), summing to 3.2 min.", "r²SCAN+U single point, 11 runs (spin-polarised): from 12 s (36 atoms, 24 k-points, light settings) to 74 s (36 atoms, 96 k-points) on 16 vCPUs (AMD EPYC), summing to 4.6 min.", "r²SCAN+U search for the lowest filling of the orbitals, 3 runs (spin-polarised, light settings): from 25 s (36 atoms, 6 k-points) to 2.1 min (18 atoms, 12 k-points) on 4 vCPUs (AMD EPYC), summing to 3.5 min.", "r²SCAN+U relaxation, 4 runs (spin-polarised): from 12 s (18 atoms, 48 k-points, 6 steps) to 74 s (36 atoms, 24 k-points, 15 steps) on 16 vCPUs (AMD EPYC), summing to 2.3 min.", "r²SCAN+U single point with band energies, 4 runs (36 atoms, spin-polarised): from 20 s (16 k-points, bands at 14 k-points) to 82 s (96 k-points, bands at 74 k-points) on 16 vCPUs (AMD EPYC), summing to 3.3 min.", "r²SCAN+U+SOC single point with band energies (36 atoms, 16 k-points, bands at 14 k-points): 5.7 min on 16 vCPUs (AMD EPYC).", "Together these used 4.7 vCPU-hours."]}}